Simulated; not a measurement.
{"formula": "C24H18CuN2O8", "space_group": "P-1", "property": "refractive index and optical absorption", "method": {"name": "r²SCAN+rVV10 by independent particles, moved to HSE06's gap, without excitons, local fields, phonons or spin–orbit coupling", "program": "dft", "known_error": "We have no test on magnets, and in our tests on 54 other crystals with direct gaps over 1.2 eV, it missed the refractive index measured below the gap by 3% on average."}, "notes": ["In a magnet one shift for all transitions is crude, and those within an ion's own shell, which colour many such crystals, are missing. Local fields would lower the index and the absorption most for light polarised perpendicular to its chains.", "The onsets share the error of HSE06's gap. In our tests on nine magnetic oxides of copper, HSE06's gap was always wider than the measured one, by 1.4 eV on average.", "Coordinates of k are in the reciprocal axes of the conventional cell.", "The remaining notes are on the crystal's structure and ground state.", "r²SCAN binds monovalent Cu in oxides too weakly against divalent Cu and the metal, by about 0.1 eV for each Cu atom in our test against measurement. So it makes Cu₂O unstable against CuO and Cu, though the real one is stable.", "Without a U, the gap in r²SCAN+rVV10 of a compound with moments on an open d shell can be several times too narrow.", "r²SCAN+rVV10 can choose the wrong magnetic order, or give one to a crystal that really has none."], "caution": "The crystal's structure or ground state is in some doubt; see the notes after the results.", "structure": {"cell": {"a": 6.457, "b": 8.094, "c": 10.942, "alpha": 83.37, "beta": 77.25, "gamma": 76.56}, "sites": [["N", "2i", 0.042, 0.9871, 0.1739], ["H", "2i", 0.0294, 0.2509, 0.7891], ["H", "2i", 0.074, 0.2505, 0.5604], ["H", "2i", 0.097, 0.2422, 0.3777], ["H", "2i", 0.1197, 0.2227, 0.1526], ["H", "2i", 0.2476, 0.4496, 1.0032], ["H", "2i", 0.387, 0.0305, 0.8925], ["H", "2i", 0.387, 0.6226, 0.4413], ["H", "2i", 0.4757, 0.2225, 0.3169], ["H", "2i", 0.4839, 0.87, 0.3043], ["Cu", "1a", 0, 0, 0], ["C", "2i", 0.0078, 0.9972, 0.4319], ["C", "2i", 0.0068, 0.1434, 0.747], ["C", "2i", 0.0286, 0.1421, 0.6186], ["C", "2i", 0.063, 0.1307, 0.3472], ["C", "2i", 0.0781, 0.1214, 0.2204], ["C", "2i", 0.3307, 0.4316, 0.9067], ["C", "2i", 0.3309, 0.7424, 0.88], ["C", "2i", 0.3823, 0.2718, 0.8599], ["C", "2i", 0.3892, 0.5714, 0.8308], ["C", "2i", 0.4626, 0.6083, 0.3433], ["C", "2i", 0.4815, 0.2539, 0.7333], ["C", "2i", 0.502, 0.4494, 0.2951], ["O", "2i", 0.1836, 0.7696, 0.9782], ["O", "2i", 0.3329, 0.1369, 0.9378], ["O", "2i", 0.4246, 0.8567, 0.8183], ["O", "2i", 0.4391, 0.319, 0.3722]], "relaxed_in": "r²SCAN+rVV10", "starting_structure": "a measured one from the Crystallography Open Database"}, "values": {"refractive_index_at_long_wavelengths": 1.78, "electronic_permittivity": 3.16, "refractive_index_at_589_nm": 1.85, "refractive_index_at_589_nm_by_polarisation": {"at 18° from a": 1.55, "at 35° from b": 1.96, "at 32° from c": 2.01}, "birefringence_at_long_wavelengths": 0.394, "birefringence_at_589_nm": 0.463, "abbe_number": null, "onset_of_direct_absorption_at_1_per_μm_eV": 2.52, "onset_above_band_gap_eV": 0.17, "onset_of_direct_absorption_at_10_per_μm_eV": 3.98, "direct_absorption_at_589_nm_per_μm": 0, "efficiency_of_an_ideal_solar_cell_0.5_μm_thick_by_direct_absorption_percent": 8.1}, "ground_state": {"method": "r²SCAN+rVV10", "program": "dft", "energy_above_hull_meV_per_atom": 224, "magnetic_order": "ferromagnetic", "kind_of_order_is_decided_in_this_method": false}, "notes_on_the_results": {"notes": ["Every transition is moved up by 1.14 eV, which makes the least direct gap 2.37 eV, as in HSE06. The band gap in HSE06 is 2.34 eV, and without a phonon or the flip of a spin nothing is absorbed between the two.", "The transition across r²SCAN+rVV10's least direct gap, at the zone-boundary point k = (0.5, 0, 0), is forbidden or nearly so: its Kane energy 2|p|²/m is under 0.01 eV. The first transition at that point whose mean Kane energy is 1 eV or more lies 1.92 eV higher.", "Some polarisation reaches 1 per μm at 2.40 eV, and each has done so by 2.79 eV. But they don't all reach it at once until 4.02 eV.", "Up to 9 eV, the mean ε₂, smoothed, has 5 peaks, of which the lowest in energy and the most prominent are 0.41 at 2.9 eV, 2.5 at 4.9 eV, 4.4 at 5.7 eV and 3.5 at 7.0 eV.", "The mean index rises by 0.0560 from 656 to 486 nm, for an Abbe number of 15.2, which doesn't count, since the crystal absorbs at or near those wavelengths.", "Sunlight (AM1.5G) offers 8.3 mA/cm² above the band gap of 2.34 eV, of which a film 500 nm thick on a mirror, with no reflection at its front, absorbs 4.3. With only the radiative loss of a perfect absorber with that gap, a film's efficiency would be 8.1%.", "The remaining notes are on the crystal's structure and ground state.", "The magnetic order is undecided, since the lowest states are too close to rank with confidence."]}, "run_times": {"this_property": ["HSE06 single point with band energies (53 atoms, 18 k-points, bands at 6 k-points, spin-polarised): 54 s on 32 vCPUs (AMD EPYC).", "r²SCAN+rVV10 single point with independent-particle optics, 2 runs (53 atoms, 96 k-points, spin-polarised): 2.5 min (1 k-point for the optics, 64 empty bands) and 65 min (130 empty bands) on 16 vCPUs (AMD EPYC).", "Together these used 18 vCPU-hours."]}}